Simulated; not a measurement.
{"formula": "CuHgSI", "space_group": "Pna2_1", "property": "electric field gradients and quadrupole couplings", "method": {"name": "r²SCAN+rVV10", "program": "dft", "known_error": "These runs use's own PAW data, which differ from the ground state's."}, "notes": ["The gradients are for atoms at rest. Vzz is the tensor's principal value of largest size. A coupling is the size of eQVzz/h, for the isotope's tabulated quadrupole moment Q (Stone, IAEA, INDC(NDS)-0833, 2021).", "Spin–orbit coupling is left out, which can move the gradients at and beside Hg and I. In our tests it moved some heavy elements' by next to nothing, and Bi's in Bi₂Se₃ by over half.", "We haven't compared a gradient at Hg with measurement, so the known error doesn't cover it.", "The remaining notes are on the crystal's structure and ground state.", "r²SCAN binds monovalent Cu in halides too weakly against divalent Cu and the metal, by 0.3 to 0.5 eV for each Cu atom in our tests against measurement. So it makes the real CuCl, CuBr and CuI unstable, and halides with less Cu too stable.", "r²SCAN+rVV10 puts Cu's and Ag's filled d levels too high, so such a compound's gap is typically 0.6 to 1.1 eV too narrow, and can close."], "caution": "Some of these results are doubtful; see the notes after them.", "values": {"sites": {"Cu": {"Vzz_1e21_V_per_m2": -2.89, "asymmetry": 0.98, "isotope": "63Cu", "quadrupole_coupling_size_MHz": 15.4, "highest_NQR_line_MHz": 8.83}, "Hg": {"Vzz_1e21_V_per_m2": -56.0, "asymmetry": 0.17, "Vzz_axis": "towards a neighbouring S", "isotope": "201Hg", "quadrupole_coupling_size_MHz": 524, "highest_NQR_line_MHz": 263}, "S": {"Vzz_1e21_V_per_m2": -10.1, "asymmetry": 0.32, "isotope": "33S", "quadrupole_coupling_size_MHz": 17.0, "highest_NQR_line_MHz": 8.66}, "I": {"Vzz_1e21_V_per_m2": -14.0, "asymmetry": 0.83, "isotope": "127I", "quadrupole_coupling_size_MHz": 233, "highest_NQR_line_MHz": 63.3}}}, "structure": {"cell": {"a": 7.086, "b": 8.372, "c": 6.96}, "sites": [["Cu", "4a", 0.0757, 0.1402, 0], ["Hg", "4a", 0.0266, 0.5386, 0.1155], ["S", "4a", 0.1187, 0.6598, 0.4136], ["I", "4a", 0.086, 0.1259, 0.3849]], "relaxed_in": "r²SCAN+rVV10", "starting_structure": "a measured one from the Crystallography Open Database"}, "ground_state": {"method": "r²SCAN+rVV10", "program": "dft", "energy_above_hull_meV_per_atom": 19, "magnetic_order": "none"}, "notes_on_the_results": {"notes": ["Where the asymmetry is near 1, Vzz's sign and axis say little."]}, "run_times": {"this_property": ["r²SCAN+rVV10 single point with electric field gradients (16 atoms, 96 k-points): 78 s on 4 vCPUs (Intel Xeon)."]}}